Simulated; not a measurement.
{"formula": "Ba3YSb3", "space_group": "C2/c", "property": "large polarons", "method": {"name": "r²SCAN+rVV10, by Fröhlich's model and Feynman's solution of it, from the band masses, the Born charges and the vibrations at Γ, with the response to a field in r²SCAN", "program": "dft", "known_error": "In our tests on six simple semiconductors and halides, the electrons' coupling lay within 20% of the value that follows from measurements in five (listed by Devreese, arXiv:cond-mat/0004497) and was half of it in CuCl (whose measured phonon we took from memory), and holes, edges of d or f bands and compounds of Pb, Bi or Po weren't tested."}, "notes": ["Spin–orbit coupling is left out. Where an edge is made of the levels of Sb, other than s levels, it can change that carrier's mass severalfold, and the other values change with the mass.", "Masses are in electron masses, at the polar phonons' energy from each band edge, and α is the Fröhlich coupling. The model leaves out short-range forces, which can trap a carrier whatever its α.", "Here k is in the reciprocal vectors of the cell that is given.", "The remaining notes are on the crystal's structure and ground state.", "Without spin–orbit coupling, a narrow gap in r²SCAN+rVV10 of a compound of Sb, Te, Hg or Tl can be too wide as well as too narrow."], "caution": "Some of these results are doubtful; see the notes after them.", "values": {"electron_frohlich_coupling": 0.915, "electron_polaron_binding_meV": 16, "electron_polaron_mass_m_e": 0.52, "hole_frohlich_coupling": 0.597, "hole_polaron_binding_meV": 10, "hole_polaron_mass_m_e": 0.22, "mean_longitudinal_polar_phonon_meV": 17}, "structure": {"cell": {"a": 10.601, "b": 13.646, "c": 8.612, "beta": 119.89}, "sites": [["Ba", "4a", 0, 0, 0], ["Ba", "8f", 0.1668, 0.2925, 0.1966], ["Y", "4e", 0, 0.5591, 0.25], ["Sb", "4e", 0, 0.7873, 0.25], ["Sb", "8f", 0.2017, 0.4312, 0.5707]], "relaxed_in": "r²SCAN+rVV10", "starting_structure": "a guess, made by putting other elements into another crystal's structure, and relaxing or resizing it with learned potentials"}, "ground_state": {"method": "r²SCAN+rVV10", "program": "dft", "energy_above_hull_meV_per_atom": 0, "magnetic_order": "none"}, "notes_on_the_results": {"notes": ["ε∞ is 10.55 and ε₀ is 19.9, and 1/ε∞ − 1/ε₀, as a mean over directions, is 0.0446. The longitudinal polar modes that screen most lie between 13 and 22 meV.", "Electrons, at the zone-boundary point k = (0, 1, 0): the conductivity mass is 0.42, and α uses ⟨√m⟩² = 0.50. Summed over the polar modes, α is 0.92, and with a mean phonon of 17 meV the length √(ħ/2mω) is 21.0 Å. The polaron is bound by 15.8 meV, and its mass is 0.52. With the band's anisotropy, the coupling is taken to add to the polaron's mass as α = 1.10 would in a round band. By direction and band, the masses run from about 0.21 to 1.4 or more, so one mass stands for them only roughly. Another valley at a point near k = (0.35, 0, −0.4), 0.09 eV further from the gap, is left out.", "Holes, at Γ: the conductivity mass is 0.20, and α uses ⟨√m⟩² = 0.22. Summed over the polar modes, α is 0.60, and with a mean phonon of 17 meV the length √(ħ/2mω) is 32.1 Å. The polaron is bound by 10.3 meV, and its mass is 0.22. By direction and band, the masses run from about 0.11 to 0.34 or more, so one mass stands for them only roughly.", "With so narrow a calculated gap, ε∞ and a light band's mass can be far off, and the polarons' values with them."]}, "run_times": {"this_property": ["r²SCAN+rVV10 finite-difference Γ-point phonons with their ground state (14 atoms, 80 k-points): 2.5 min on 16 vCPUs (AMD EPYC).", "r²SCAN DFPT permittivity and Born charges with their ground state (14 atoms, 80 k-points, further k-points of its own for the field's response): 3.6 min on 16 vCPUs (Intel Xeon).", "r²SCAN+rVV10 single point with band energies, 5 runs (14 atoms, 45 k-points): from 4 s (bands at 11 k-points) to 21 s (bands at 105 k-points) on 16 vCPUs, summing to 65 s.", "Together these used 1.9 vCPU-hours."]}}